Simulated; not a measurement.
{"property": "formation energy and charge levels of a defect in a 2D semiconductor or insulator", "host": "monolayer GaSe (GaSe type)", "formula": "GaSe", "defect": "an adatom of Si", "symbol": "Si_ad", "series": ["Adatoms on monolayer GaSe, with what is put in changing", "Monolayers with Si as an adatom, with the host changing"], "method": "Plane-wave PAW DFT in our DFT code, on a free-standing monolayer that repeats only in its plane, with no symmetry and no vibrations. r²SCAN+rVV10 made 111 rough relaxations in a cell of 48 sites at one k-point, from different sites, remade bonds, random moves and net spins, and from the lowest neutral shapes among 120 relaxations in a learned potential. The search had no starts from the learned potential PET-MAD. In 3,051 other cases its starts gave a neutral form over 0.1 eV (4% of a typical gap) below the other first starts' in 1.0%, and such a form of another defect in 2.4%. That test covered only neutral states. r²SCAN+rVV10 relaxed the lowest few at each charge in the main cell of 144 sites at Γ, and HSE06, which has no dispersion here, relaxed the lowest few of those, and each charge's shape at the next. r²SCAN+rVV10 also tried HSE06's lowest. rev-vdW-DF2 relaxed only r²SCAN+rVV10's lowest, or failing that HSE06's. Each of these three functionals has its own lattice, which is held. Forces were brought under 0.025 eV/Å. The charges from −2 to +2 were tried. The screened hybrid is a single point on HSE06's structure. It is r²SCAN with a share of exact exchange that follows the sheet's calculated screening, from 13% at short range to 100% at long range. Spin–orbit coupling is only in the values that name it, which are single points with any moment along the normal. Each listed charge's lowest state in the main cell was tested by our DFT code's search for lower electronic states. A charged cell is corrected to a lone defect by our own form of the dielectric-slab correction (after Komsa and others, Phys. Rev. X 4, 031044), with r²SCAN+rVV10's static polarisabilities and the far atoms' potentials. The large cell has 256 sites.", "lab_check_and_known_error": "This kind missed its lab check for levels, sites and ionisation energies, and passed it for the type of doping. The levels were measured by tunnelling in Mo and W dichalcogenides on substrates, while these sheets are free, and are themselves uncertain by 0.1 to 0.35 eV. With spin–orbit shifts added, HSE06's one-electron levels missed 21 measured depths by 0.30 eV on average (14% of the gap, against a mark of 10%), mostly by being shallower, and ordered 87% of clearly different pairs rightly. Its charge transition levels missed 12 by 0.29 eV (15%), the screened hybrid's by 0.27 (14%), and both ordered only 55% rightly. HSE06 had the measured type of doping in 24 of 26 cases, and the site, shape or spin in 10 of 14, some of them measured on thicker crystals, and two hosts' ionisation energies missed by 3% on average. Before doubtful measurements were set aside those were 25 of 29, 10 of 15 and, for three hosts, 6%. No formation energy was checked against a measurement. In r²SCAN+rVV10, and mostly in Mo and W dichalcogenides, a cell about twice as large moved formation energies and levels by 0.02 eV on average (under 1% of the mean energy or gap), though a shallow carrier's can move by 0.2. In that functional VASP repeated 49 formation energies to 0.02 eV on average (0.7% of their mean size), and 99 levels to under 0.01 eV (0.3% of the gap). In 59 cases from across this kind, a search with three times the starts found an HSE06 state that was over 0.1 eV lower (4% of a typical gap) at 10 of 195 charges, by up to 0.85 eV, though at none in a Mo or W dichalcogenide.", "definitions": "A defect counts as named while its guests stay near their sites and no other atom leaves its own by most of a bond. Other defects of the same atoms, such as swaps, weren't searched in full. Charge transition levels are thermodynamic, between the lowest shapes and spins found at each charge, and include the weakly screened energy of charging a sheet in vacuum. Of the band gaps, only the screened hybrid's and G₀W₀'s have that energy too, so a level just beyond another method's edge (a negative depth) can be inside a free sheet's gap. The screened hybrid's depths can be a few tenths of an eV too large, as its gap is mostly wider than G₀W₀'s and lacks spin–orbit coupling. A substrate or a dielectric would narrow the gap, and make donors and acceptors shallower. A carrier spreads over the cell if its mean weight on the outer half of the atoms is over 60% of that on all. A charge that is only such a carrier isn't counted, and a method that doesn't hold a charge has no value for its levels. A defect that is positive at mid-gap acts as a donor, and one that is negative as an acceptor, while a neutral one may still be a deep trap. There two charges are given where a level lies within 0.1 eV, and a neutral defect's spread carrier counts as given up. The screening length is 2π times the in-plane polarisability. One-electron levels are Kohn–Sham eigenvalues above that method's valence band, aligned by the far atoms with no charge correction. They're among the ten bands on either side of the last filled one, less those that spread over the cell. Without spin or spin–orbit coupling each holds two electrons. HSE06's solid reservoirs have r²SCAN+rVV10's cells, which are scaled to its own minimum unless they hold layers, chains or molecules. In a limit that is rich in one of the host's elements, the monolayer sets the other's, and no further compound is considered. A method in which the monolayer is unstable against its elements has no such limits. Heights count from the bent sheet, and nearest atoms are in Å from the defect's middle, with z along the normal. Moments are Hirshfeld's. A small v is a vacancy.", "notes": ["Si_ad(-1) is counted, in r²SCAN+rVV10 and the runs that start from it, with another shape. There: One Se lies 0.52 Å outwards and 1.00 Å sideways from a site of Se, with 1 Si at 2.35 Å and 2 Ga at 2.44 Å. From it, that site's other neighbours are 1 Ga at 3.44 Å. One Si lies 1.30 Å outwards and 1.21 Å sideways from a site of Se, with 1 Se at 2.35 Å and 1 Ga at 2.39 Å. The sheet bends by 0.2 Å across the cell.", "At the charge -2 the atoms ended in HSE06 as another defect than when neutral, or didn't settle, so the levels and the stable charges leave it out."], "host_values": {"lattice_constants_Å": {"HSE06": [3.776], "r²SCAN+rVV10": [3.751], "rev-vdW-DF2": [3.793]}, "bonds_in_HSE06_Å": {"Ga–Ga": [2.46], "Ga–Se": [2.47]}, "band_gap_eV": {"HSE06": 2.85, "screened hybrid": 3.74, "r²SCAN+rVV10": 2.59, "rev-vdW-DF2": 1.86, "r²SCAN+rVV10 with spin–orbit coupling": 2.57, "G₀W₀ from r²SCAN, on HSE06's structure": 3.68}, "valence_band_from_the_vacuum_eV": {"HSE06": -6.31, "screened hybrid": -6.79, "r²SCAN+rVV10": -6.08, "rev-vdW-DF2": -6.02, "r²SCAN+rVV10 with spin–orbit coupling": -6.06}, "static_screening_length_in_r²SCAN+rVV10_Å": 37.5, "carriers_trapped_by_the_perfect_sheet": {"about": "In the same cells and methods, the sheet with no defect was searched for a pair of holes or of electrons that traps itself, from joined atoms and broken bonds, and in HSE06 for a single carrier, from a few distortions. A positive depth means that they are lower trapped than in the band, and a negative one that the state is metastable. No barrier to trapping was calculated, and none of this was checked against a measurement.", "states": [{"carriers": "two electrons", "structure_in_HSE06": "One Ga lies 0.44 Å inwards and 0.91 Å sideways from a site of Ga, with 2 Ga at 2.42 and 2.65 Å and 2 Se at 2.49 Å. From it, that site's other neighbours are 1 Se at 3.48 Å. One Ga lies 0.45 Å inwards and 0.92 Å sideways from a site of Ga, with 2 Ga at 2.42 and 2.65 Å and 2 Se at 2.48 and 2.50 Å. From it, that site's other neighbours are 1 Se at 3.50 Å. Those two sites are 4.51 Å apart.", "transition": "(0/-2)", "below_the_conduction_band_eV": {"HSE06": -0.55, "screened hybrid": -0.11, "r²SCAN+rVV10": -0.57}}, {"carriers": "a hole", "structure_in_HSE06": "No bond is made or broken. The largest moment is 0.08 μB, on Se.", "transition": "(+1/0)", "above_the_valence_band_eV": {"HSE06": -0.27, "screened hybrid": 0.17}}, {"carriers": "two holes", "structure_in_HSE06": "Of the host's atoms, these have drawn apart: Ga–Ga from 2.46 to 4.26 Å.", "transition": "(+2/0)", "above_the_valence_band_eV": {"HSE06": -0.57, "screened hybrid": -0.21, "r²SCAN+rVV10": -0.91}}]}, "formation_energy_eV_per_formula_unit": {"HSE06": -1.42, "r²SCAN+rVV10": -1.26, "rev-vdW-DF2": -1.06}}, "formation_energy_when_neutral_eV": {"from diamond-structure Si": {"HSE06": 3.55, "r²SCAN+rVV10": 3.68, "rev-vdW-DF2": 3.17, "r²SCAN+rVV10 in the large cell": 3.68}}, "energy_released_as_the_free_neutral_atom_joins_the_sheet_eV": {"HSE06": 1.03, "r²SCAN+rVV10": 1.13, "rev-vdW-DF2": 1.46, "r²SCAN+rVV10 in the large cell": 1.13}, "charge_with_the_Fermi_level_at_mid_gap": {"HSE06": "0", "screened hybrid": "0", "r²SCAN+rVV10": "0", "rev-vdW-DF2": "0"}, "charges_stable_within_the_gap": {"HSE06": [2, 1, 0, -1], "screened hybrid": [2, 1, 0, -1]}, "charge_transition_levels": [{"transition": "(+2/+1)", "from_the_vacuum_eV": {"HSE06": -6.08, "screened hybrid": -6.24, "r²SCAN+rVV10": -6.16, "rev-vdW-DF2": -6.05, "r²SCAN+rVV10 with spin–orbit coupling": -6.15, "r²SCAN+rVV10 in the large cell": -6.16}, "above_the_valence_band_eV": {"HSE06": 0.23, "screened hybrid": 0.56, "r²SCAN+rVV10": -0.08, "rev-vdW-DF2": -0.03, "r²SCAN+rVV10 with spin–orbit coupling": -0.1, "r²SCAN+rVV10 in the large cell": -0.07}, "below_the_conduction_band_eV": {"HSE06": 2.61, "screened hybrid": 3.18, "r²SCAN+rVV10": 2.67, "rev-vdW-DF2": 1.89, "r²SCAN+rVV10 with spin–orbit coupling": 2.66, "r²SCAN+rVV10 in the large cell": 2.66}}, {"transition": "(+1/0)", "from_the_vacuum_eV": {"HSE06": -4.99, "screened hybrid": -5.04, "r²SCAN+rVV10": -4.93, "rev-vdW-DF2": -5.19, "r²SCAN+rVV10 with spin–orbit coupling": -4.93, "r²SCAN+rVV10 in the large cell": -4.94}, "above_the_valence_band_eV": {"HSE06": 1.32, "screened hybrid": 1.76, "r²SCAN+rVV10": 1.15, "rev-vdW-DF2": 0.82, "r²SCAN+rVV10 with spin–orbit coupling": 1.13, "r²SCAN+rVV10 in the large cell": 1.14}, "below_the_conduction_band_eV": {"HSE06": 1.53, "screened hybrid": 1.98, "r²SCAN+rVV10": 1.44, "rev-vdW-DF2": 1.04, "r²SCAN+rVV10 with spin–orbit coupling": 1.44, "r²SCAN+rVV10 in the large cell": 1.45}}, {"transition": "(0/-1)", "caution": "Some of these results are doubtful; see the notes after them.", "from_the_vacuum_eV": {"HSE06": -3.87, "screened hybrid": -3.97, "r²SCAN+rVV10": -3.95, "rev-vdW-DF2": -4.05, "r²SCAN+rVV10 with spin–orbit coupling": -3.95, "r²SCAN+rVV10 in the large cell": -3.95}, "above_the_valence_band_eV": {"HSE06": 2.44, "screened hybrid": 2.82, "r²SCAN+rVV10": 2.13, "rev-vdW-DF2": 1.96, "r²SCAN+rVV10 with spin–orbit coupling": 2.11, "r²SCAN+rVV10 in the large cell": 2.13}, "below_the_conduction_band_eV": {"HSE06": 0.4, "screened hybrid": 0.92, "r²SCAN+rVV10": 0.46, "rev-vdW-DF2": -0.1, "r²SCAN+rVV10 with spin–orbit coupling": 0.46, "r²SCAN+rVV10 in the large cell": 0.46}, "notes_on_the_results": {"caution": ["At the charge -1, r²SCAN+rVV10 has another shape or spin than HSE06, and rev-vdW-DF2 starts from that. At the charge -1 the same atoms were 0.2 eV lower as another defect, in HSE06, which isn't counted."]}}], "agreement_of_the_methods": "HSE06, r²SCAN+rVV10 and rev-vdW-DF2 agree on the sign of the formation energy from the elements, and span 0.51 eV, or 14% of the largest. HSE06, screened hybrid, r²SCAN+rVV10 and rev-vdW-DF2 agree on its charge at mid-gap. From the vacuum, the 4 functionals' (+2/+1) levels span 0.19 eV, or 7% of HSE06's gap. From the vacuum, the 4 functionals' (+1/0) levels span 0.26 eV, or 9% of HSE06's gap. From the vacuum, the 4 functionals' (0/-1) levels span 0.18 eV, or 6% of HSE06's gap.", "states": [{"charge": 2, "method": "HSE06", "net_spin_μB": 0, "structure": "One Si lies 1.42 Å beyond the sheet's outer plane of atoms, in line with a site of Ga along the normal, with 3 Se at 2.54 Å. The sheet bends by 0.1 Å across the cell.", "Bader_charges_e": ["Si +0.99"], "one_electron_levels_in_the_gap_eV": {"HSE06": ["2.15 (×2): empty, 41% on Ga, 31% on Se, 29% on Si", "2.27: empty, 37% on Ga, 33% on Se, 30% on Si"], "r²SCAN+rVV10 with spin–orbit coupling": ["1.68 (×4): empty", "1.83 (×2): empty", "2.43 (×4): empty", "2.52 (×6): empty"]}, "charge_correction_eV": 3.0, "nearest_atoms": ["Si 0.00 0.00 3.66", "Se -1.79 -1.03 2.19", "Se 1.79 -1.03 2.19", "Se 0.00 2.07 2.19", "Ga 0.00 0.00 0.78"], "next_states_found": [{"higher_by_eV": {"HSE06": 0.06}, "net_spin_μB": 0, "structure": "One Si lies 1.37 Å beyond the sheet's outer plane of atoms, in a hollow, with 3 Se at 2.52 Å."}]}, {"charge": 1, "method": "HSE06", "net_spin_μB": 1, "structure": "One Si lies 1.71 Å beyond the sheet's outer plane of atoms, bridging two atoms, with 2 Se at 2.53 Å.", "largest_moments_μB": ["Si 0.70"], "Bader_charges_e": ["Si +0.60"], "one_electron_levels_in_the_gap_eV": {"HSE06": ["0.69: up, filled, 66% on Si, 20% on Se, 14% on Ga", "2.42: up, empty, 40% on Ga, 31% on Se, 29% on Si", "2.64: up, empty, 52% on Ga, 31% on Se, 16% on Si", "2.40: down, empty, 37% on Ga, 31% on Se, 31% on Si", "2.64: down, empty, 38% on Ga, 32% on Se, 30% on Si", "2.71: down, empty, 55% on Ga, 33% on Se, 12% on Si"], "r²SCAN+rVV10 with spin–orbit coupling": ["0.67: filled", "1.99 (×2): empty", "2.23 (×2): empty", "2.27: empty"]}, "charge_correction_eV": 0.76, "nearest_atoms": ["Si 0.00 0.00 4.03", "Se 0.94 -1.55 2.26", "Se -0.87 1.59 2.26", "Ga -1.05 -0.60 1.05", "Se -2.84 -1.64 2.35", "Se 2.89 1.67 2.38"]}, {"charge": 0, "method": "HSE06", "net_spin_μB": 0, "structure": "One Se lies 0.59 Å outwards and 0.93 Å sideways from a site of Se, with 1 Si at 2.35 Å and 2 Ga at 2.50 Å. From it, that site's other neighbours are 1 Ga at 3.63 Å. One Si lies 1.07 Å outwards and 1.38 Å sideways from a site of Se, with 1 Se at 2.35 Å and 1 Ga at 2.38 Å.", "Bader_charges_e": ["Se -0.92", "Si +0.60"], "one_electron_levels_in_the_gap_eV": {"HSE06": ["0.50: filled, 35% on Se, 34% on Ga, 32% on Si", "2.33: empty, 46% on Si, 28% on Se, 26% on Ga"], "r²SCAN+rVV10 with spin–orbit coupling": ["0.51 (×2): filled", "1.85 (×2): empty", "2.50 (×2): empty"]}, "nearest_atoms": ["Se 0.00 1.15 3.09", "Si 0.00 -1.15 3.54", "Ga 0.01 -2.01 1.32", "Ga 1.86 1.44 1.44", "Ga -1.86 1.44 1.44", "Se -1.97 -3.22 2.42", "Se 1.98 -3.23 2.41", "Se -1.97 3.69 2.44", "Se 1.97 3.69 2.44", "Se 3.75 0.21 2.47", "Se -3.75 0.21 2.47"], "next_states_found": [{"higher_by_eV": {"HSE06": 0.17}, "net_spin_μB": 0, "structure": "One Si lies 1.13 Å beyond the sheet's outer plane of atoms, in a hollow, with 1 Ga at 2.35 Å and 2 Se at 2.51 Å. Of the host's atoms, these have drawn apart: Ga–Se from 2.47 to 3.10 Å (×2). The sheet bends by 0.2 Å across the cell."}, {"higher_by_eV": {"HSE06": 0.22}, "net_spin_μB": 2, "structure": "One Si lies 2.33 Å beyond the sheet's outer plane of atoms, in line with a site of Se along the normal, with 1 Se at 2.43 Å."}]}, {"charge": -1, "method": "HSE06", "net_spin_μB": 1, "structure": "One Se lies 0.52 Å outwards and 1.01 Å sideways from a site of Se, with 1 Si at 2.37 Å and 2 Ga at 2.45 Å. From it, that site's other neighbours are 1 Ga at 3.47 Å. One Si lies 1.26 Å outwards and 1.26 Å sideways from a site of Se, with 1 Se at 2.37 Å and 1 Ga at 2.40 Å. The sheet bends by 0.2 Å across the cell.", "largest_moments_μB": ["Si 0.58"], "Bader_charges_e": ["Se -0.90", "Si +0.30"], "one_electron_levels_in_the_gap_eV": {"HSE06": ["0.06: up, filled, 64% on Se, 35% on Ga", "0.11: up, filled, 64% on Se, 35% on Ga", "0.92: up, filled, 36% on Ga, 32% on Se, 32% on Si", "1.90: up, filled, 56% on Si, 23% on Se, 20% on Ga", "0.01: down, filled, 63% on Se, 33% on Ga, 5% on Si", "0.07: down, filled, 64% on Se, 35% on Ga", "0.12: down, filled, 63% on Se, 34% on Ga", "1.05: down, filled, 36% on Ga, 34% on Si, 30% on Se"], "r²SCAN+rVV10 with spin–orbit coupling": ["0.01 (×2): filled", "0.05 (×2): filled", "0.12 (×2): filled", "0.92: filled", "1.02: filled", "1.79: filled"]}, "charge_correction_eV": 0.76, "nearest_atoms": ["Se 0.17 1.07 3.08", "Si -0.29 -1.13 3.83", "Ga 0.04 -2.10 1.66", "Ga -1.70 1.29 1.52", "Ga 2.01 1.29 1.48", "Se -1.91 -3.51 2.49", "Se 2.12 3.57 2.45", "Se -1.86 3.58 2.46", "Se 2.08 -3.38 2.49", "Se -3.58 0.04 2.55", "Se 3.89 0.06 2.52"], "next_states_found": [{"higher_by_eV": {"HSE06": 0.05}, "net_spin_μB": 1, "structure": "One Ga lies 1.13 Å sideways from a site of Ga, with 2 Se at 2.46 and 2.53 Å and 2 Ga at 2.48 and 2.52 Å. From it, that site's other neighbours are 1 Se at 3.30 Å. One Se lies 0.76 Å outwards and 0.65 Å sideways from a site of Se, with 1 Si at 2.41 Å and 2 Ga at 2.46 and 2.50 Å. From it, that site's other neighbours are 1 Ga at 3.55 Å. One Si lies 1.81 Å beyond the sheet's outer plane of atoms, bridging two atoms, with 2 Se at 2.41 and 2.43 Å. Those two sites are 2.46 Å apart."}]}], "lowest_neutral_shapes_of_the_search": [{"method": "r²SCAN+rVV10, roughly, in the small cell", "above_the_lowest_eV": 0.0, "net_spin_μB": 2, "structure": "One Si lies 2.29 Å beyond the sheet's outer plane of atoms, in line with a site of Se along the normal, with 1 Se at 2.41 Å."}, {"method": "r²SCAN+rVV10, roughly, in the small cell", "above_the_lowest_eV": 0.01, "net_spin_μB": 0, "structure": "One Se lies 0.62 Å outwards and 0.94 Å sideways from a site of Se, with 1 Si at 2.34 Å and 2 Ga at 2.50 Å. From it, that site's other neighbours are 1 Ga at 3.59 Å. One Si lies 1.08 Å outwards and 1.35 Å sideways from a site of Se, with 1 Se at 2.34 Å and 1 Ga at 2.37 Å."}, {"method": "r²SCAN+rVV10, roughly, in the small cell", "above_the_lowest_eV": 0.21, "net_spin_μB": 0, "structure": "One Ga lies 1.07 Å sideways from a site of Ga, with 2 Ga at 2.45 and 2.52 Å and 2 Se at 2.50 and 2.52 Å. From it, that site's other neighbours are 1 Se at 3.22 Å. One Si lies 1.49 Å beyond the sheet's outer plane of atoms, in a hollow, with 3 Se at 2.43, 2.47 and 2.62 Å. Of the host's atoms, these have drawn apart: Ga–Se from 2.46 to 3.45 Å."}, {"method": "r²SCAN+rVV10, roughly, in the small cell", "above_the_lowest_eV": 0.25, "net_spin_μB": 0, "structure": "One Si lies 1.13 Å beyond the sheet's outer plane of atoms, in a hollow, with 1 Ga at 2.34 Å and 2 Se at 2.50 and 2.52 Å. Of the host's atoms, these have drawn apart: Ga–Se from 2.46 to 3.05 Å and Ga–Se from 2.46 to 3.10 Å."}], "run_times": ["r²SCAN+rVV10 single point in our DFT code (48 atoms): 17 s on 4 vCPUs (AMD EPYC).", "r²SCAN+rVV10 rough relaxations of the search, up to eight in turn, in our DFT code, 19 runs (49 atoms): 75 to 3,990 s each on 4 vCPUs (AMD EPYC 9755).", "relaxations with a learned potential, and not DFT (49 atoms): 9 s on one shared H100.", "r²SCAN+rVV10 single point in our DFT code, 7 runs (144 to 145 atoms): 64 to 296 s each on 16 vCPUs (AMD EPYC, AMD EPYC 9755).", "r²SCAN+rVV10 relaxation in our DFT code, 13 runs (145 atoms): 188 to 1,588 s each on 16 vCPUs (AMD EPYC 9755, Intel Xeon 6975P-C).", "HSE06 single point in our DFT code (144 atoms): 14 s on one H200.", "HSE06 relaxation in our DFT code, 18 runs (145 atoms): 14 to 52 s each on one H100.", "HSE06 search for a lower electronic state in our DFT code, 7 runs (145 atoms): 43 to 89 s each on one H100.", "r²SCAN+rVV10 search for a lower electronic state in our DFT code, 8 runs (145 atoms): 462 to 991 s each on 16 vCPUs (AMD EPYC 9755).", "screened hybrid single point in our DFT code (144 atoms): 48 s on one H200.", "screened hybrid single point with a search for a lower electronic state in our DFT code, 5 runs (145 atoms): 62 to 171 s each on one H100.", "rev-vdW-DF2 single point in our DFT code (144 atoms): 47 s on 16 vCPUs (AMD EPYC).", "rev-vdW-DF2 relaxation with a search for a lower electronic state in our DFT code, 5 runs (145 atoms): 237 to 633 s each on 16 vCPUs (AMD EPYC 9755, Intel Xeon 6975P-C).", "r²SCAN+rVV10 spin–orbit single point in our DFT code (144 atoms): 16 s on one H200.", "r²SCAN+rVV10 spin–orbit single point with a search for a lower electronic state in our DFT code, 5 runs (145 atoms): 16 to 55 s each on one H100.", "r²SCAN+rVV10 single point in our DFT code (256 atoms): 174 s on 32 vCPUs (AMD EPYC).", "r²SCAN+rVV10 relaxation in our DFT code, 5 runs (257 atoms): 18 to 35 s each on one H100."]}